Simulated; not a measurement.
{"formula": "V3Cr3Si2", "space_group": "R32", "property": "Bader charges", "method": {"name": "r²SCAN, with Bader's analysis of the density", "program": "our DFT code", "known_error": "In our tests on over 100 crystals, our DFT code's and VASP's mean charges of an element differed by 0.01 e in the median, and by about 0.3 e at most, in perchlorates, where our DFT code's match a calculation with all the electrons."}, "notes": ["A Bader charge is not an oxidation state: in a salt it's usually smaller, and in an alloy it also counts how the atoms share the space.", "Our own script averages the atoms' charges, and gives any maximum of the density on a bond between two like atoms of a non-metal or metalloid to those atoms.", "Electrons between the atoms, as in an electride, count as an atom's unless the density has a maximum there.", "The remaining notes are on the crystal's structure and ground state.", "r²SCAN puts the magnetic metals Cr, Fe and Co too low in energy beside many of their compounds, so one that has been made can seem unstable, most of all where that element is among its competing phases."], "structure": {"cell": {"a": 6.46, "c": 7.923}, "sites": [["V", "9d", 0.7499, 0, 0], ["Cr", "9e", 0.2499, 0, 0.5], ["Si", "6c", 0, 0, 0.2509]], "relaxed_in": "r²SCAN", "starting_structure": "a calculated one from the Materials Project"}, "values": {"mean_charges_e": {"V": 0.71, "Cr": 0.08, "Si": -1.19}, "mean_basin_volumes_Å3": {"V": 10.0, "Cr": 11.4, "Si": 15.6}}, "ground_state": {"method": "r²SCAN", "program": "our DFT code", "energy_above_hull_meV_per_atom": 5, "magnetic_order": "none"}, "run_times": {"this_property": ["Our DFT code, r²SCAN single point with Bader charges (8 atoms, 1,024 k-points): 48 s on 4 vCPUs (AMD EPYC)."]}}